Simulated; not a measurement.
{"defect": "a vacancy of N", "passivant": "F", "place": "0.7 Å into the Al₀.₂₅Ga₀.₇₅N from interface 2, the N face, (000-1), of Al₀.₂₅Ga₀.₇₅N under SiO₂", "stack": "SiO₂ on the polar faces of Al₀.₂₅Ga₀.₇₅N", "series": ["the passivants of one N vacancy (at N11, a vacancy of N) in a stack of SiO₂ on the polar faces of Al₀.₂₅Ga₀.₇₅N, by the passivant"], "model": "The clean cell has 266 atoms and is 11.5 × 11.5 Å in the plane. It repeats 12 Å of Al₀.₂₅Ga₀.₇₅N and 13 Å of amorphous SiO₂, with no vacuum. In the plane the Al₀.₂₅Ga₀.₇₅N has r²SCAN's lattice constant of GaN (a = 3.184 Å). About a quarter of each plane's cations are Al, at random, but its band edges are an ordered alloy's. The film is one small, fully bonded network of about 2.3 g/cm³, which stands in for the glass. Interface 1 has nine Ga–O and three Al–O bonds to the film. Interface 2 has seven N–Si and four N–Ga bonds to the film, with four Ga atoms in the film beside it. Both faces' bonding was chosen by counting electrons, to fill every bond and to offset the crystal's polarisation. The cell has one threefold Al atom and three threefold O atoms. The cell began with the bonds of a model of SiO₂ on the polar faces of GaN. That is one of 48 networks that were annealed by switching bonds under a model of springs, with six H atoms on chosen sorts of site. The learned potential PET-MAD relaxed the lowest, and r²SCAN chose among eight for a low energy, a clean gap, a small field in the channel and a usual density. The cell was aged until 47 anneals and pushes with PET-MAD proposed nothing that r²SCAN put 0.01 eV lower. r²SCAN then relaxed its atoms and its period. A real interface has many local structures, and this is only one.", "method": "Plane-wave PAW DFT in our DFT code, with waves that fade out about a cutoff of 510 eV and end at 561, the one k-point (¼, ¼, ¼) and 0.01 eV of Gaussian smearing. The meta-GGA r²SCAN and the screened hybrid HSE06 each relaxed all the atoms, at a fixed lattice. The learned potential PET-MAD, which knows no charge, relaxed 86 starts of the bare defect and 48 with the passivant, and proposed their forms. Rough neutral single points, and then the relaxed states' orbitals, suggested which charges could be stable with the Fermi level between about -0.9 and 5.3 eV on HSE06's scale below. No charge past ±4 was tried, nor past ±2 in a cell that differs from the clean one only by an O atom or an added H. r²SCAN relaxed the likeliest forms, and any that were built by rule, with the charge +3, +2, +1, 0, −1, −2, −3 or −4 when bare and +2, +1 or 0 with the passivant. In each charge that the bare defect or the passivated one held, it also relaxed any new form among the lowest two that another learned potential found from those forms and 32 or more distortions. For the bare and the passivated defect that search had two rounds, whose starts and forms are counted together, repeats included. The second had more and other distortions, and handed up to twice as many forms to r²SCAN. HSE06 relaxed the lowest of them, and further starts. Each charge's lowest state was then solved again with a free spin and a search for lower electronic states. A charge counts only if it stays at the defect, and its periodic images are removed by this study's own solution of Komsa and Pasquarello's model for layered dielectrics. The single points are only of the charges that HSE06 holds. So small a cell can't show a shallow level. A layer's band edges are calculated apart, in the same functional on a k-mesh, and lined up by the potential at its inner atoms. They are the bulk material's, and lack a thin layer's confinement, though a monolayer's are those of the lone sheet. A crystal's have r²SCAN's shift from spin–orbit coupling, which nothing else has, and a glass's lie in the tails of its bands. No energy has vibrations or temperature.", "known_errors": "Against 10 measured activation energies of H₂'s reaction with dangling bonds and of the H's loss, with zero-point terms, HSE06 was 0.35 eV off on average (16% of their size). That missed our marks, but beat predicting no change between like cases. The others' mean misses were: HISS 0.36 eV (17%), r²SCAN 0.39 eV (18%). At the Si and Ge of a channel, its barriers counted from H₂ in the gas were on average 0.33 eV too low (21%), and its energies to free an H atom 0.48 eV too high (18%). Some of the measured barriers count from H₂ dissolved in the oxide, which could move that first error by 0.1 eV (6%) either way. Those are all in Si, SiGe, SiC or SiO₂, and no other material's, passivant's or step's energy was checked. r²SCAN's anharmonic X–H stretches were on average 2.6% from 12 measured ones, some of them on free surfaces. That failed our check, as it did no better between like cases than predicting no change. Against 10 measured levels of dangling bonds at Si and SiC under SiO₂, HSE06 was 0.58 eV off on average (28% of the gap). That failed our check, as it did no better between like cases than predicting no change. On Si its +1/0 levels were on average 0.31 eV too low (28%), and its 0/−1 levels 0.13 eV too high (12%). On SiC those of a C adatom over a second-layer C, which may not be the measured centre, were 2.01 eV too high (62%). On the hollow site, which was tried afterwards, its +1/0 level was 0.43 eV too low (13%), and its 0/−1 level 0.92 eV too high (28%). Against 46 measured levels of main-group defects in bulk crystals, placed in the middle of such stacks' channels, HSE06 gave a value for 43, and was 0.13 eV off on average (7% of the gap). That missed our marks, but beat predicting no change between like cases. Against 24 measured levels of transition metals placed likewise, HSE06 was 0.18 eV off on average (13% of the gap). That passed our check. Against 9 measured levels in insulators, which are less surely assigned, HSE06 gave a value for 7, and was 0.54 eV off on average (8% of the insulator's calculated gap), mostly too low. That missed our marks, but beat predicting no change between like cases. Against 36 measured valence offsets at insulators, HSE06 was 0.73 eV off on average (36% of their size), mostly too low. That missed our marks, but beat predicting no change between like cases. HSE06's isotropic hyperfine couplings were a median of 22% from 9 measured ones. That missed our marks, but beat predicting no change between like cases. This stack's HSE06 barrier for holes from Al₀.₂₅Ga₀.₇₅N into amorphous SiO₂, at its (0001) face, is 2.27 eV (70%) under one laboratory's measurement. A 4×4 k-mesh moved r²SCAN's formation energies of seven defects by up to 0.03 eV (about 1%) in a stack on Si that is 12 Å wide, and a Si vacancy's by 0.18 eV (about 5%) in one of 11 Å. The search for forms had one round unless the method says two, and it can miss a lower one, above all in a glass. After one round, a harder search put some charge over 0.1 eV lower in r²SCAN in 18 of 70 random defects, by 0.55 eV on average (19% of those formation energies) and up to 1.3. After two, a third round did so in 8 of 50 others, by 0.47 eV on average (23% of those formation energies) and up to 1.0. A state with fewer than two unpaired electrons had our DFT code's light search for lower electronic states, and its standard one lowered none of 180 such states. In 139 defects, VASP's r²SCAN levels on the same structures differed by 0.02 eV on average (0.8% of the first layer's HSE06 gap). In 73 cases drawn at random, a wider search from another seed found a passivated form over 0.1 eV lower in r²SCAN for 21, by up to 3.44 eV (74% of its binding energy). In 69 cases, VASP's r²SCAN binding energy on the same structures differed by 0.03 eV on average (0.5%).", "notes": ["The lone interstitial: In HSE06's charge −1 it brings the new bonds Al79–F267, Al84–F267 and Ga87–F267. Charge +1 is lower in part of the gap, with holes in a new bond between two of the stack's anions beside the F.", "Bare: In HSE06's charge +3, +2, +1, 0 and −1 a neighbouring O has moved into the vacant site and left its own, which makes another defect.", "Bare: In HSE06 these atoms have left their sites in the clean stack, by up to 2.4 Å: in charge +3 and +2, O255. The energies and levels of such a charge include that rearrangement.", "Bare: In HSE06's charge +2 the defect's rebonding has left Si208 short of a bond, about 4 Å away and 1.1 Å into the amorphous SiO₂ from interface 2, the N face, (000-1), of Al₀.₂₅Ga₀.₇₅N under SiO₂. In charge +2 an unpaired electron is centred there. A carrier on such an atom counts as staying at the defect, but the place given and the model of the images don't follow it there. ", "Bare: At a level outside the gap of Al₀.₂₅Ga₀.₇₅N, one of the two charges would in time give its carrier to those bands. It stays at the defect here, since this thin cell's gap is wider or its own atoms hold it.", "With the passivant: In HSE06 these atoms have left their sites in the clean stack, by up to 2.0 Å: in charge 0, F267, Ga157 and O160. The energies and levels of such a charge include that rearrangement.", "With the passivant: The defect may have further levels in its own layer's wider gap, since a charge whose orbital lies in the bands of Al₀.₂₅Ga₀.₇₅N can't be kept on it here.", "With the passivant: In charge 0 it lies 0.8 Å into the amorphous SiO₂ from interface 2, the N face, (000-1), of Al₀.₂₅Ga₀.₇₅N under SiO₂."], "conventions": "Edges, levels and orbitals count from each functional's own valence edge of Al₀.₂₅Ga₀.₇₅N, where that layer comes nearest to the bare defect, though a lone interstitial inside that layer counts from the edge at its own place. A built-in field makes that edge vary with depth, which moves any energy that changes the charge. A binding energy is what it takes to remove the passivant, and a reaction energy is negative where passivation gives energy off. An energy at an edge or at mid-gap has the Fermi level there in Al₀.₂₅Ga₀.₇₅N, and each defect in its lowest held charge. Atoms keep their numbers in the clean stack, added ones follow those, and z runs across the layers. Each near atom is at its periodic image nearest the defect, so a bond may cross the cell's edge. An IAO charge is an atom's charge in our DFT code's intrinsic atomic orbitals.", "band_edges_eV": {"HSE06": {"Al₀.₂₅Ga₀.₇₅N": {"valence": 0.0, "conduction": 3.72}, "amorphous SiO₂": {"valence": -0.88, "conduction": 6.59}}, "HISS": {"Al₀.₂₅Ga₀.₇₅N": {"valence": 0.0, "conduction": 4.6}, "amorphous SiO₂": {"valence": -1.08, "conduction": 7.46}}, "TASK": {"Al₀.₂₅Ga₀.₇₅N": {"valence": 0.0, "conduction": 3.68}, "amorphous SiO₂": {"valence": -0.71, "conduction": 7.79}}, "r²SCAN": {"Al₀.₂₅Ga₀.₇₅N": {"valence": 0.0, "conduction": 2.9}, "amorphous SiO₂": {"valence": -0.58, "conduction": 5.78}}, "G₀W₀ from HSE06, in the bulk crystal, on HSE06's scale, with no like correction to the defect's levels": {"known_error": "G₀W₀'s edges aren't shown to be better than the hybrids'. It has no vertex terms or vibrations, its gap of Si is 1.41 eV, or 26% over the 1.12 measured at room temperature, and a start from r²SCAN made seven crystals' gaps 6 to 15% narrower.", "Al₀.₂₅Ga₀.₇₅N": {"valence": -0.83, "conduction": 3.65}}}, "binding_energy_eV": {"against a free F atom": {"with both in charge +2": {"HSE06": 4.15, "HISS": 4.42, "r²SCAN": 4.33}, "with both in charge +1": {"HSE06": 2.76, "HISS": 2.99, "r²SCAN": 3.16}, "with both in charge 0": {"HSE06": 4.38, "HISS": 4.39, "r²SCAN": 4.58}, "at the valence edge": {"HSE06": 2.06, "HISS": 2.02, "r²SCAN": 2.9}, "at mid-gap": {"HSE06": 2.91, "HISS": 3.11, "r²SCAN": 3.16}, "at the conduction edge": {"HSE06": 4.38, "HISS": 4.21, "r²SCAN": 4.49}}, "against interstitial F, as found at one place 4.8 Å into the Al₀.₂₅Ga₀.₇₅N": {"at the valence edge, with that as the fluoride ion": {"HSE06": 3.12, "r²SCAN": 3.05}, "at mid-gap, with that as the fluoride ion": {"HSE06": 2.11, "r²SCAN": 1.85}, "at the conduction edge, with that as the fluoride ion": {"HSE06": 1.72, "r²SCAN": 1.74}, "at the valence edge, with that in its lowest charge, which in HSE06 is +1": {"HSE06": 0.79, "r²SCAN": 1.95}}}, "reaction_energy_at_mid-gap_eV": {"exchanging atoms with F₂ molecules": {"HSE06": -2.14, "HISS": -2.46, "r²SCAN": -2.3}, "from HF, giving off 1/2 H₂": {"HSE06": 0.77, "HISS": 0.58, "r²SCAN": 0.52}}, "effect on the gap of Al₀.₂₅Ga₀.₇₅N": {"bare, it has a deep level in the gap; with the passivant, it has a deep level in the gap": ["HSE06", "HISS", "TASK", "r²SCAN"]}, "lowest_held_charges_as_the_Fermi_level_rises_through_that_gap": {"bare": {"HSE06": ["+3", "+1", "0"], "HISS": ["+3", "+1", "0", "−1"], "TASK": ["+3", "+1", "0", "−1"], "r²SCAN": ["+3", "+1"]}, "passivated": {"HSE06": ["+2", "+1", "0"], "HISS": ["+2", "+1", "0"], "TASK": ["+2", "0"], "r²SCAN": ["+2", "+1", "0"]}}, "charge_transition_levels_eV": {"bare": {"+3/+2, which are never the lowest together in HSE06": {"HSE06": 2.09, "HISS": 2.4, "TASK": 1.78, "r²SCAN": 1.43}, "+3/+1": {"HSE06": 1.36, "HISS": 1.69, "TASK": 1.08, "r²SCAN": 0.79}, "+2/+1, which are never the lowest together in HSE06": {"HSE06": 0.62, "HISS": 0.99, "TASK": 0.37, "r²SCAN": 0.14}, "+1/0": {"HSE06": 3.68, "HISS": 4.11, "TASK": 3.17, "r²SCAN": 2.99}, "0/−1": {"HSE06": 3.86, "HISS": 4.42, "TASK": 3.61, "r²SCAN": 3.33}}, "passivated": {"+2/+1": {"HSE06": 2.01, "HISS": 2.42, "TASK": 1.53, "r²SCAN": 1.32}, "+1/0": {"HSE06": 2.06, "HISS": 2.7, "TASK": 1.04, "r²SCAN": 1.56}}}, "agreement_of_the_functionals": {"spread_of_the_binding_energy_at_mid-gap": "0.25 eV, or 9% of HSE06's binding energy", "all_give_the_reaction_with_the_elements_one_sign": true}, "bare_at_mid-gap_in_HSE06": [{"charge": "+1", "net_spin_moment_mu_B": 0, "atoms": [{"atom": "Si206", "bonds_angstrom": {"O246": 1.62, "O251": 1.65, "O160": 1.832, "Ga157": 2.5}, "bond_angles_degrees": [97.5, 100.2, 101.1, 107.4, 112.0, 132.1], "iao_charge": 1.3, "iao_charge_in_the_clean_stack": 1.72}, {"atom": "Al23", "bonds_angstrom": {"N8": 1.857, "N5": 1.878, "N38": 1.884, "O160": 1.954}, "bond_angles_degrees": [104.7, 107.1, 109.5, 111.3, 111.4, 112.5], "iao_charge": 1.12, "iao_charge_in_the_clean_stack": 1.07}, {"atom": "Ga24", "bonds_angstrom": {"N12": 1.891, "N39": 1.936, "N6": 1.967, "O160": 2.107}, "bond_angles_degrees": [101.4, 105.2, 106.5, 110.4, 114.4, 117.4], "iao_charge": 0.86, "iao_charge_in_the_clean_stack": 0.83}, {"atom": "Ga27", "bonds_angstrom": {"N42": 1.903, "N14": 1.913, "N13": 1.964, "O160": 2.131}, "bond_angles_degrees": [100.3, 102.0, 108.8, 112.9, 113.3, 118.7], "iao_charge": 0.91, "iao_charge_in_the_clean_stack": 0.86}, {"atom": "Ga157", "bonds_angstrom": {"O158": 1.802, "O159": 1.841, "N12": 2.128, "Si206": 2.5}, "bond_angles_degrees": [94.0, 95.0, 96.9, 112.8, 118.4, 133.7], "iao_charge": 0.79, "iao_charge_in_the_clean_stack": 1.11}, {"atom": "O160", "bonds_angstrom": {"Si206": 1.832, "Al23": 1.954, "Ga24": 2.107, "Ga27": 2.131}, "bond_angles_degrees": [100.5, 109.2, 110.1, 110.9, 112.6, 113.0], "iao_charge": -0.77, "iao_charge_in_the_clean_stack": -0.87}], "distances_across_the_defect_angstrom": {"Si206–Ga24": 3.03, "Si206–Al23": 3.16, "Si206–Ga27": 3.27, "Al23–Ga27": 3.35, "Al23–Ga24": 3.38, "Ga24–Ga27": 3.46}, "new_bonds_angstrom": {"Al23–O160": 1.95, "Ga24–O160": 2.11, "Ga27–O160": 2.13, "Ga157–Si206": 2.5}, "broken_bonds_angstrom": {"Ga157–O160": 3.37}, "largest_move_of_a_host_atom_angstrom": {"within 5 Å": 2.79, "beyond": 0.25}, "included_correction_for_periodic_images_eV": 0.14}], "passivated_in_HSE06": [{"charge": "+2", "net_spin_moment_mu_B": 0, "atoms": [{"atom": "F267", "bonds_angstrom": {"Al23": 1.867, "Si206": 1.937}, "bond_angles_degrees": [118.7], "iao_charge": -0.46}], "new_bonds_angstrom": {"Al23–F267": 1.87, "Si206–F267": 1.94}, "largest_move_of_a_host_atom_angstrom": {"within 5 Å": 0.51, "beyond": 0.08}, "included_correction_for_periodic_images_eV": 0.54, "near_atoms_angstrom": {"O160": [-0.09, 0.08, -0.4], "Si206": [-0.05, -1.44, -0.45], "Ga157": [-0.11, 1.89, -0.48], "F267": [0.09, -1.6, 1.47], "Ga24": [-1.35, 0.33, 2.11], "N12": [-0.62, 1.96, 1.48], "O246": [-1.5, -2.04, -0.63], "O255": [2.55, -0.23, -0.52], "O251": [1.26, -2.3, -0.74], "O159": [1.64, 2.33, -0.52], "Si208": [2.75, 1.29, -0.11], "O249": [-2.45, 0.09, -1.86], "N6": [-2.94, -0.36, 1.28], "N14": [2.56, 1.16, 1.68], "Ga27": [2.36, -0.6, 2.27], "Si192": [2.84, -1.8, -0.43], "Si179": [-3.42, -0.18, -0.58], "Al23": [-0.27, -3.25, 2.26]}}, {"charge": "+1", "net_spin_moment_mu_B": 1, "atoms": [{"atom": "F267", "bonds_angstrom": {"Al23": 1.796, "Ga27": 2.129}, "bond_angles_degrees": [127.9], "iao_charge": -0.46}, {"atom": "Si206", "bonds_angstrom": {"O246": 1.639, "O160": 1.644, "O251": 1.677}, "bond_angles_degrees": [97.8, 109.9, 110.8], "iao_charge": 1.4, "iao_charge_in_the_clean_stack": 1.72}], "new_bonds_angstrom": {"Al23–F267": 1.8, "Ga24–O160": 2.18, "Ga27–F267": 2.13}, "largest_move_of_a_host_atom_angstrom": {"within 5 Å": 0.93, "beyond": 0.14}, "hirshfeld_spins": {"Si206": 0.67}, "hyperfine_couplings_MHz": [{"atom": "Si206", "isotope": "Si-29", "isotropic": -1249.4, "principal_values": [-1370.1, -1189.6, -1188.6]}, {"atom": "O251", "isotope": "O-17", "isotropic": -62.3, "principal_values": [-86.9, -50.5, -49.5]}, {"atom": "O160", "isotope": "O-17", "isotropic": -47.4, "principal_values": [-66.6, -38.2, -37.3]}, {"atom": "O246", "isotope": "O-17", "isotropic": -48.6, "principal_values": [-65.8, -40.2, -39.9]}], "localised_orbitals": [{"eV": 0.93, "spin": "up", "filling": 1.0, "share_on_the_near_atoms": 0.88, "largest_shares": {"Si206": 0.6, "O251": 0.1}}], "included_correction_for_periodic_images_eV": 0.14}, {"charge": "0", "net_spin_moment_mu_B": 0, "atoms": [{"atom": "F267", "bonds_angstrom": {"Si206": 1.614}, "iao_charge": -0.51}, {"atom": "N12", "bonds_angstrom": {"Ga24": 1.838, "Ga19": 1.843, "Ga17": 1.847}, "bond_angles_degrees": [114.1, 115.7, 116.5], "iao_charge": -0.92, "iao_charge_in_the_clean_stack": -0.86}, {"atom": "Ga157", "bonds_angstrom": {"O158": 1.771, "O159": 1.793, "O160": 1.833, "O217": 2.22}, "bond_angles_degrees": [96.9, 103.9, 105.4, 107.2, 119.6, 120.7], "iao_charge": 1.23, "iao_charge_in_the_clean_stack": 1.11}], "new_bonds_angstrom": {"Ga157–O217": 2.22, "Si206–F267": 1.61}, "broken_bonds_angstrom": {"N12–Ga157": 4.32}, "largest_move_of_a_host_atom_angstrom": {"within 5 Å": 1.94, "beyond": 0.31}, "localised_orbitals": [{"eV": 0.89, "spin": "both", "filling": 1.0, "share_on_the_near_atoms": 0.55, "largest_shares": {"N12": 0.22, "Ga27": 0.15, "Al23": 0.1, "Ga24": 0.09}}, {"eV": 1.07, "spin": "both", "filling": 1.0, "share_on_the_near_atoms": 0.59, "largest_shares": {"N12": 0.45, "N39": 0.07}}], "included_correction_for_periodic_images_eV": -0.03}], "higher_forms_with_the_passivant": {"charge +1": {"r²SCAN": [{"eV_higher": 0.53, "net_spin_moment_mu_B": 1, "new_bonds_angstrom": {"Ga157–O217": 2.12, "Si206–F267": 1.63}, "broken_bonds_angstrom": {"N12–Ga157": 4.47}}, {"eV_higher": 0.62, "net_spin_moment_mu_B": 1, "new_bonds_angstrom": {"Al23–F267": 1.81, "Si206–F267": 1.78}}, {"eV_higher": 0.89, "net_spin_moment_mu_B": 1, "new_bonds_angstrom": {"Al23–F267": 1.78, "Ga27–F267": 2.06}}]}, "charge 0": {"r²SCAN": [{"eV_higher": 0.81, "net_spin_moment_mu_B": 0, "new_bonds_angstrom": {"Al23–F267": 1.79, "Ga24–Ga27": 2.69, "Si206–F267": 1.72}}, {"eV_higher": 1.1, "net_spin_moment_mu_B": 0, "new_bonds_angstrom": {"Al23–F267": 1.83, "Ga27–F267": 2.12, "Ga157–O217": 2.21, "Si179–O246": 1.65}, "broken_bonds_angstrom": {"N6–Si179": 3.0, "N12–Ga157": 4.19, "Si206–O246": 3.13}}]}}, "run_times": ["r²SCAN relaxation in our DFT code, 41 runs (265 to 267 atoms): 43 to 1,728 s each on 16 vCPUs (AMD EPYC, AMD EPYC 9755, Intel Xeon).", "search of the defect's forms with the learned potential PET-MAD, 6 runs (265 to 267 atoms): 212 to 526 s each on 16 vCPUs (AMD EPYC, Intel Xeon).", "r²SCAN single point with a search for lower states in our DFT code, 5 runs (266 to 267 atoms): 146 to 386 s each on 16 vCPUs (AMD EPYC, Intel Xeon).", "r²SCAN rough single points on the proposed forms in our DFT code, 15 runs (265 to 267 atoms): 42 to 318 s each on 16 vCPUs (AMD EPYC 9755, Intel Xeon, Intel Xeon 6975P-C, Intel Xeon Platinum 8259CL).", "r²SCAN relaxation in our DFT code, 65 runs (265 to 266 atoms): 13 to 41 s each on one H100.", "relaxations with a learned potential, and not DFT, 22 runs (265 to 267 atoms): 6 to 19 s each on one shared H100.", "r²SCAN single point with a search for lower states in our DFT code, 11 runs (265 to 266 atoms): 13 to 20 s each on one H100.", "HSE06 relaxation in our DFT code, 9 runs (265 to 266 atoms): 17 to 39 s each on one H100.", "HSE06 single point with a search for lower states in our DFT code (266 atoms): 35 s on one H200.", "HSE06 single point with a search for lower states in our DFT code, 8 runs (265 to 266 atoms): 41 to 52 s each on one H100.", "HISS single point with a search for lower states in our DFT code, 9 runs (265 to 266 atoms): 53 to 96 s each on one H100.", "TASK single point with a search for lower states in our DFT code, 8 runs (265 to 266 atoms): 13 to 20 s each on one H100.", "TASK single point with a search for lower states in our DFT code (266 atoms): 122 s on 16 vCPUs (AMD EPYC).", "HSE06 relaxation in our DFT code, 4 runs (267 atoms): 821 to 2,040 s each on 16 vCPUs (Intel Xeon, Intel Xeon Platinum 8488C).", "HSE06 relaxation in our DFT code, 2 runs (267 atoms): 482 to 645 s each on 32 vCPUs (AMD EPYC, Intel Xeon).", "HSE06 single point with a search for lower states in our DFT code, 3 runs (267 atoms): 774 to 1,948 s each on 32 vCPUs (AMD EPYC, Intel Xeon)."]}